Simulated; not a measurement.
{"series": "Core levels after a step on bare Cu(111): SiH₂Cl₂ loses one Cl after another, the first as it arrives from the gas", "what_changes": "the number of ligands already lost", "about": "These values are gathered from the members' own records, and the series may have further members that aren't given here. A pair of members is compared in the methods that have both. The methods disagree on it if two put it in opposite orders, each by more than any stated margin, and it's otherwise too close to tell if one is within that margin. Signs are counted likewise. A percentage is null where the mean size is within the margin. Agreement between methods doesn't show that they're right.", "quantities": [{"quantity": "Si 2p3/2 binding energy from the Fermi level, in eV", "methods_and_checks": ["Plane-wave PAW DFT in VASP 6.6.1, as the difference of total energies with and without a core hole, corrected on a surface for the hole's periodic images. Each functional takes the same structure, which r²SCAN+rVV10 in our DFT code relaxed, mostly from a learned potential's proposal. Each element's binding energies are tied to one measured line, so the functionals' agreement on their size shows little, and it's their changes between members that test them. The runs have a frozen core, and on our test molecules r²SCAN's 2p shifts of Al, Si, P and S were on average 6 to 7% larger than all-electron PySCF's, by up to 0.6 eV, and some metals' were off by as large a share or more. A small shift whose initial- and final-state parts nearly cancel can be off by a larger one. A member with unlike atoms of an element gives the sort that its note names. Unless the quantity names an element, that atom can be of another element from one member to the next, as the one that binds comes first. Outside metals each face has its own zero, its vacuum level, so a change of binding energy between faces includes that of their potentials, and spectra wouldn't show it as it stands. Members can differ in their site and coverage, and their own records have the known errors."], "members": [{"member": "0", "note": "2p3/2 of Si in ClH2Si, bonded to 2 H and Cl, and to 3 Cu of the surface; its sort is unchecked against measurements", "r²SCAN": 100.26, "RPBE": 100.27, "PBEsol": 100.28}, {"member": "1", "note": "2p3/2 of Si in SiH2, bonded to 2 H, and to 3 Cu of the surface; its sort is unchecked against measurements", "r²SCAN": 99.07, "RPBE": 99.16, "PBEsol": 99.26}], "agreement": {"margin": 0.1, "all methods": {"on_each_member's_sign": {"agree": 2, "disagree": 0}, "on_each_pair's_order": {"agree": 1, "disagree": 0}}, "RPBE against r²SCAN": {"on_each_member's_sign": {"agree": 2, "disagree": 0}, "on_each_pair's_order": {"agree": 1, "disagree": 0}, "mean_difference": 0.05, "mean_absolute_difference_as_percent_of_the_mean_size": 0.1, "mean_absolute_difference_in_changes_between_members_as_percent_of_their_mean_size": 6.7}, "PBEsol against r²SCAN": {"on_each_member's_sign": {"agree": 2, "disagree": 0}, "on_each_pair's_order": {"agree": 1, "disagree": 0}, "mean_difference": 0.105, "mean_absolute_difference_as_percent_of_the_mean_size": 0.1, "mean_absolute_difference_in_changes_between_members_as_percent_of_their_mean_size": 14.3}}}, {"quantity": "Cl 2p3/2 binding energy from the Fermi level, in eV", "methods_and_checks": ["Plane-wave PAW DFT in VASP 6.6.1, as the difference of total energies with and without a core hole, corrected on a surface for the hole's periodic images. Each functional takes the same structure, which r²SCAN+rVV10 in our DFT code relaxed, mostly from a learned potential's proposal. Each element's binding energies are tied to one measured line, so the functionals' agreement on their size shows little, and it's their changes between members that test them. The runs have a frozen core, and on our test molecules r²SCAN's 2p shifts of Al, Si, P and S were on average 6 to 7% larger than all-electron PySCF's, by up to 0.6 eV, and some metals' were off by as large a share or more. A small shift whose initial- and final-state parts nearly cancel can be off by a larger one. A member with unlike atoms of an element gives the sort that its note names. Unless the quantity names an element, that atom can be of another element from one member to the next, as the one that binds comes first. Outside metals each face has its own zero, its vacuum level, so a change of binding energy between faces includes that of their potentials, and spectra wouldn't show it as it stands. Members can differ in their site and coverage, and their own records have the known errors."], "members": [{"member": "0", "note": "2p3/2 of Cl, bonded to 3 Cu of the surface; its sort is unchecked against measurements", "r²SCAN": 198.34, "RPBE": 198.4, "PBEsol": 198.41}, {"member": "1", "note": "2p3/2 of Cl, bonded to 3 Cu of the surface; its sort is unchecked against measurements", "r²SCAN": 198.24, "RPBE": 198.31, "PBEsol": 198.32}], "agreement": {"margin": 0.1, "all methods": {"on_each_member's_sign": {"agree": 2, "disagree": 0}, "on_each_pair's_order": {"agree": 0, "disagree": 0, "too_close_to_tell": 1}}, "RPBE against r²SCAN": {"on_each_member's_sign": {"agree": 2, "disagree": 0}, "on_each_pair's_order": {"agree": 0, "disagree": 0, "too_close_to_tell": 1}, "mean_difference": 0.065, "mean_absolute_difference_as_percent_of_the_mean_size": 0.0, "mean_absolute_difference_in_changes_between_members_as_percent_of_their_mean_size": null}, "PBEsol against r²SCAN": {"on_each_member's_sign": {"agree": 2, "disagree": 0}, "on_each_pair's_order": {"agree": 0, "disagree": 0, "too_close_to_tell": 1}, "mean_difference": 0.075, "mean_absolute_difference_as_percent_of_the_mean_size": 0.0, "mean_absolute_difference_in_changes_between_members_as_percent_of_their_mean_size": null}}}, {"quantity": "shift from the substrate's own line, of a surface atom that the species has changed, in eV", "methods_and_checks": ["Plane-wave PAW DFT in VASP 6.6.1, as the difference of total energies with and without a core hole, corrected on a surface for the hole's periodic images. Each functional takes the same structure, which r²SCAN+rVV10 in our DFT code relaxed, mostly from a learned potential's proposal. Each element's binding energies are tied to one measured line, so the functionals' agreement on their size shows little, and it's their changes between members that test them. The runs have a frozen core, and on our test molecules r²SCAN's 2p shifts of Al, Si, P and S were on average 6 to 7% larger than all-electron PySCF's, by up to 0.6 eV, and some metals' were off by as large a share or more. A small shift whose initial- and final-state parts nearly cancel can be off by a larger one. A member with unlike atoms of an element gives the sort that its note names. Unless the quantity names an element, that atom can be of another element from one member to the next, as the one that binds comes first. Outside metals each face has its own zero, its vacuum level, so a change of binding energy between faces includes that of their potentials, and spectra wouldn't show it as it stands. Members can differ in their site and coverage, and their own records have the known errors."], "members": [{"member": "0", "note": "2p3/2 of surface Cu bonded to 9 Cu, and to Si of the species; the mean of 1 at -0.18 and 1 at 0.31 in r²SCAN; its sort is unchecked against measurements", "r²SCAN": 0.06, "RPBE": 0.06, "PBEsol": 0.05}, {"member": "1", "note": "2p3/2 of surface Cu bonded to 9 Cu, and to Si of the species; its sort is unchecked against measurements", "r²SCAN": 0.18, "RPBE": 0.18, "PBEsol": 0.18}], "agreement": {"margin": 0.1, "all methods": {"on_each_member's_sign": {"agree": 1, "disagree": 0, "too_close_to_tell": 1}, "on_each_pair's_order": {"agree": 1, "disagree": 0}}, "RPBE against r²SCAN": {"on_each_member's_sign": {"agree": 1, "disagree": 0, "too_close_to_tell": 1}, "on_each_pair's_order": {"agree": 1, "disagree": 0}, "mean_difference": 0.0, "mean_absolute_difference_as_percent_of_the_mean_size": 0.0, "mean_absolute_difference_in_changes_between_members_as_percent_of_their_mean_size": 0.0}, "PBEsol against r²SCAN": {"on_each_member's_sign": {"agree": 1, "disagree": 0, "too_close_to_tell": 1}, "on_each_pair's_order": {"agree": 1, "disagree": 0}, "mean_difference": -0.005, "mean_absolute_difference_as_percent_of_the_mean_size": 4.2, "mean_absolute_difference_in_changes_between_members_as_percent_of_their_mean_size": 8.3}}}]}